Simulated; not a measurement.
{"formula": "Sn3Se2S", "space_group": "P-3m1", "property": "orbital make-up of the electronic states", "method": {"name": "r²SCAN+rVV10, with Löwdin's projections of the states", "program": "our DFT code", "known_error": "In our tests on 61 crystals, our DFT code and VASP agreed within 0.05 eV on a centre and 1 point on a share nine times in ten, but another choice of orbitals often changes a share by 10 to 60% of itself, and typically moves a centre by 0.1 eV, or by 0.3 for an early metal's d and 0.7 for a metal's p."}, "notes": ["Our DFT code projects the states on free atoms' orbitals, made orthogonal by Löwdin's method, and our own script averages over energy, so counts and shares are approximate.", "A shell's centre is the mean energy of the middle 80% of its filled states, over all its element's atoms, and its marks are the means around their 10% and 90% points. Its count includes its share of the bonds, so a formally empty shell has one too.", "Energies are from the Fermi level, and states are counted down to −17 eV. A shell may have gaps between its marks, so its centre is a mean and needn't be a level. Weight in a distant band can pull a mark far out, and the centre too.", "Densities of states are of both spins, and are converged to about 5%, except beside narrow peaks and in dips. Those at the Fermi level are averaged over about 0.1 eV, so beside a steep edge they take in its tail.", "The rest of the states lies in shells that aren't named, such as most elements' outer s, or in no orbital, as between the atoms.", "These states are calculated without spin–orbit coupling, which would split Se 4p and Sn 5p.", "The remaining notes are on the crystal's structure and ground state.", "The ground state's two gaps alone don't show whether spin–orbit coupling has inverted the bands."], "caution": "The crystal's structure or ground state is in some doubt; see the notes after the results.", "structure": {"cell": {"a": 4.182, "c": 10.251}, "sites": [["Sn", "1a", 0, 0, 0], ["Sn", "2d", "1/3", "2/3", 0.3423], ["Se", "2d", "1/3", "2/3", 0.8286], ["S", "1b", 0, 0, 0.5]], "relaxed_in": "r²SCAN+rVV10", "starting_structure": "a calculated one from the Open Quantum Materials Database"}, "values": {"filled_shells": {"Sn 5s": {"electrons_per_atom": 1.9, "centre_eV": -6.39, "lower_mark_eV": -9.4, "upper_mark_eV": -1.3}, "Sn 5p": {"electrons_per_atom": 1.7, "centre_eV": null, "lower_mark_eV": null, "upper_mark_eV": -1.6}, "Se 4p": {"electrons_per_atom": 4.5, "centre_eV": -3.72, "lower_mark_eV": -7.2, "upper_mark_eV": -1.5}, "S 3p": {"electrons_per_atom": 4.6, "centre_eV": -3.96, "lower_mark_eV": -7.3, "upper_mark_eV": -1.6}}, "states_at_the_fermi_level_per_eV_per_atom": 0.011, "mean_states_per_eV_per_atom_in_ranges_from_the_fermi_level": {"−1.5 to 0 eV": 0.32, "−0.3 to 0 eV": 0.025, "0 to 0.3 eV": 0.03, "0 to 1.5 eV": 0.36}, "shares_at_the_fermi_level_percent": {"Sn 5p": 51, "Se 4p": 14, "Sn 5s": 14, "S 3p": 7, "the rest": 15}, "states_at_the_fermi_level_per_eV_per_atom_of_its_element": {"Sn 5s": 0.003, "Sn 5p": 0.012, "Se 4p": 0.005, "S 3p": 0.004}}, "ground_state": {"method": "r²SCAN+rVV10", "program": "our DFT code", "energy_above_hull_meV_per_atom": 61, "magnetic_order": "none"}, "notes_on_the_results": {"notes": ["Part of Sn 5p lies far down, among the s bands, which pull its lower mark down to −13.5 eV, and can pull its centre too, which comes out at −4.98 eV, so neither is given as a value.", "Within 1.5 eV of the Fermi level the density of states, per eV and atom and averaged over about 0.1 eV, is highest (0.74) at +1.40 eV. Within 1.5 eV of the Fermi level it is lowest (0.005) at +0.05 eV.", "The remaining notes are on the crystal's structure and ground state.", "The ground state's bands, in r²SCAN+rVV10, touch or overlap only slightly, and that functional can close a real gap."]}, "run_times": {"this_property": ["Our DFT code, r²SCAN+rVV10 single point with density of states (6 atoms, 192 k-points, 2,268-point k-mesh for the density of states): 16 s on 16 vCPUs (AMD EPYC)."]}}